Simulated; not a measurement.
{"formula": "MoSeS", "space_group": "R3m", "property": "point defect", "of": {"defect": "N on S's site"}, "method": {"name": "HSE06 supercell at one k-point, with the atoms held where r²SCAN+rVV10 left them after a search in PBEsol, and corrected for its size", "program": "VASP 6.6.1, with our DFT code for the band gap and the permittivities, our DFT code for the step to the valence-band top, and pydefect 0.10.1 for the correction", "known_error": "Only two deep acceptors' levels were checked, which were 0.06 and 0.13 eV deeper than measured. Any check of this hybrid's levels against measurement, here or in the notes, used r²SCAN's step from the supercell's highest filled level to the valence-band top. None was repeated with the hybrid's own step, which is used here. That step is calculated in our DFT code, and is taken to be the same in VASP."}, "notes": ["Charges from +1 to −1 were calculated, in a supercell of 48 atoms whose images lie 9.8 Å apart. There, at one mean-value k-point, away from Γ, VASP relaxed six defect structures with PBEsol, and then, with r²SCAN+rVV10, the best at each charge that the defect held. A relaxation stops, often at its first step in the second functional, once it is predicted to gain under 4 meV more in the first or 8 meV in the second, and that gain is counted. One that runs out of steps may have up to 50 meV left. The size correction (after Kumagai and Oba) uses a static permittivity of 6.6 to 16.0 by axis.", "Only the nearest neighbours are listed, so longer bonds may be left out."], "caution": "Some of these results are doubtful; see the notes after them.", "structure": {"cell": {"a": 3.241, "c": 19.07}, "sites": [["Mo", "3a", 0, 0, 0], ["Se", "3a", 0, 0, 0.2447], ["S", "3a", 0, 0, 0.4131]], "relaxed_in": "r²SCAN+rVV10", "starting_structure": "a calculated one from the Open Quantum Materials Database"}, "values": {"host_band_gap_eV": 1.38, "stable_charges": [0, -1], "transition_levels": [{"charges": "0/-1", "above_valence_band_eV": null, "below_conduction_band_eV": null}]}, "ground_state": {"method": "r²SCAN+rVV10", "program": "our DFT code", "energy_above_hull_meV_per_atom": 7, "magnetic_order": "none"}, "notes_on_the_results": {"notes": ["VASP then ran HSE06 on three of the defect's structures and on the perfect cell, with the atoms held. Those are the states that were stable in r²SCAN or might become so, and the hybrid hasn't tested any other charge. The valence-band top is the perfect cell's highest level, moved by HSE06's own step from its k-point to the true top, and the gap of 1.4 eV is HSE06's by our DFT code. The step from the perfect cell's highest filled level to the valence-band top is 0.53 eV, by two HSE06 runs in our DFT code on r²SCAN+rVV10's structures: the perfect supercell at its one k-point, and the crystal's own cell on a k-mesh. Having only one k-point shifts that level, usually downwards through the exact exchange, and counting the step from it cancels that error.", "A carrier that is widely spread in r²SCAN isn't shown to be localised in the hybrid. In so small a cell its exchange with itself and the size correction then make its level too deep, so that isn't settled. In our tests such acceptors came out 0.15 to 0.35 eV deeper than measured.", "As the Fermi level rises through the gap, the defect's charge goes from 0 to −1. (0/−1) isn't settled, and came out 0.31 eV above the valence-band top and 1.07 eV below the conduction-band bottom. No positive state was found to be stable in the gap (though the crossing (+1/0) lies only 0.15 eV inside the valence band).", "At a charge of −1, it has 3 Mo at 2.01 Å, where S had 3 Mo at 2.41 Å, and lies 0.6 Å off the site. At a charge of 0, with one unpaired electron, it has 3 Mo at 2.01 Å, where S had 3 Mo at 2.41 Å, and lies 0.6 Å off the site.", "The remaining notes are on the crystal's structure and ground state.", "At its size, the gap in r²SCAN+rVV10 is typically 20 to 40% too narrow, by our tests, and can be under half the real one."]}, "run_times": {"this_property": ["Our DFT code, r²SCAN single point, 2 runs (3 atoms): 3 s (196 k-points) and 4 s (722 k-points) on 4 vCPUs (AMD EPYC).", "Our DFT code, r²SCAN single point with band energies, 3 runs (3 atoms): from 4 s (196 k-points, bands at 37 k-points) to 6 s (432 k-points, bands at 4 k-points) on 4 vCPUs (AMD EPYC), summing to 16 s.", "Our DFT code, HSE06 single point with band energies (3 atoms, 432 k-points, bands at 3 k-points): 39 s on 16 vCPUs (AMD EPYC).", "Our DFT code, r²SCAN DFPT Γ-point phonons, permittivity and Born charges with their ground state (3 atoms, 338 k-points, further k-points of its own for the field's response): 28 s on 4 vCPUs (AMD EPYC).", "pydefect, finite-size charge corrections, 8 runs: 2 to 4 s each on 4 vCPUs, summing to 22 s.", "Our DFT code, HSE06 single point of the perfect supercell for the step to the valence-band top (48 atoms, 1 k-point): 25 s on 16 vCPUs (Intel Xeon).", "Our DFT code, HSE06 single point with band edges for the step to the valence-band top (3 atoms, 324 k-points): 15 s on 16 vCPUs (Intel Xeon).", "Its runs, timed or not, include those on the perfect crystal, and the semilocal search for the defect's structures."]}}